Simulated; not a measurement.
{"formula": "LaCuIn2", "space_group": "I4/mmm", "property": "relaxed structure and formation energy", "method": {"name": "r²SCAN", "program": "dft", "known_error": "On alloys and other crystals with few anions or none in our tests, it missed measured formation enthalpies by 0.05 eV per atom and volumes by 1.5% on average. Its competing phases and elements may have used any of our builds. Put on one zero, their energies agreed within 0.13 meV per atom in nine of ten, but about one magnetic run in fifty ended in another state."}, "notes": ["A learned potential took the relaxation's first steps, and DFT finished it. No distortion of lower symmetry was looked for, except any that an order of spins or orbitals brings, so the crystal may be unstable against one.", "The hull is built from a list of measured and predicted phases of these elements, in the same method. Most of those were relaxed by a learned potential and then loosely by DFT, which in a few left the potential's cell as it was.", "In our tests the cohesive energies of 22 transition metals missed by 0.4 eV per atom on average, and a compound carries its elements' errors in proportion.", "The states at the Fermi level are averaged over about 0.1 eV.", "A label such as In1 counts that element's sites, in the structure's order.", "The formation energy is relative to double hcp La, fcc Cu and tetragonal In.", "Our list of phases has no other structure of this formula, so none was compared."], "structure": {"cell": {"a": 4.782, "c": 16.632}, "sites": [["La", "4e", 0, 0, 0.1416], ["Cu", "4d", 0, 0.5, 0.25], ["In", "4c", 0, 0.5, 0], ["In", "4e", 0, 0, 0.3468]], "relaxed_in": "r²SCAN", "before_relaxation": {"source": "a guess, made by putting other elements into a known structure and scaling its cell", "space_group": "I4/mmm", "cell": {"a": 4.766, "c": 16.86}, "sites": [["La", "4e", 0, 0, 0.1375], ["Cu", "4d", 0, 0.5, 0.25], ["In", "4c", 0, 0.5, 0], ["In", "4e", 0, 0, 0.3458]]}}, "values": {"formation_energy_eV_per_atom": -0.437, "energy_above_hull_meV_per_atom": 68, "cohesive_energy_eV_per_atom": 3.59, "band_gap_eV": 0.0, "states_at_fermi_level_per_eV_per_atom": 0.49, "unenhanced_sommerfeld_coefficient_mJ_per_K2_per_mol_of_atoms": 1.15, "density_g_per_cm3": 7.54, "volume_Å3_per_atom": 23.78, "magnetic_order": "none", "dimensions_of_bonding": 3, "is_polar": false, "nearest_neighbours_Å": {"Cu–In": 2.88, "La–Cu": 2.99, "La–In": 3.36}, "neighbours": {"La": "4 Cu at 2.99 Å and 9 In (4 at 3.36, 4 at 3.39 and 1 at 3.41 Å)", "Cu": "4 In at 2.88 Å, 4 La at 2.99 Å and 4 Cu at 3.38 Å", "In1": "4 La at 3.36 Å and 8 In (4 at 3.38 and 4 at 3.49 Å) [cuboctahedron]", "In2": "4 Cu at 2.88 Å, 5 La (4 at 3.39 and 1 at 3.41 Å) and 4 In at 3.49 Å"}, "lowest_mixture_of_other_formulas": [{"formula": "LaIn2", "space_group": "Imma", "share_of_atoms": 0.5, "formation_energy_eV_per_atom": -0.67, "structure_is_from": "the Materials Project"}, {"formula": "LaCu5In", "space_group": "Pnnm", "share_of_atoms": 0.292, "formation_energy_eV_per_atom": -0.233, "structure_is_from": "the Materials Project"}, {"formula": "LaCuIn3", "space_group": "I4mm", "share_of_atoms": 0.208, "formation_energy_eV_per_atom": -0.489, "structure_is_by_analogy": true}], "energy_above_that_mixture_meV_per_atom": 68}, "notes_on_the_results": {"notes": ["No lower state came from starting with parallel or opposed spins."]}, "run_times": {"relaxation_and_ground_state": ["The learned potential PET-MAD, first guess at the structure, which DFT may not use (8 atoms): 12 s on 4 vCPUs (Intel Xeon).", "r²SCAN single point, 8 runs (8 atoms): from 7 s (243 k-points, light settings) to 22 s (512 k-points) on 4 vCPUs, summing to 1.8 min.", "r²SCAN single point, 4 runs (16 atoms, 128 k-points, spin-polarised, light settings): 11 to 14 s each on 16 vCPUs (AMD EPYC), summing to 50 s.", "r²SCAN relaxation (8 atoms, 243 k-points, 5 steps): 22 s on 4 vCPUs (Intel Xeon).", "r²SCAN single point with band energies (8 atoms, 243 k-points, bands at 127 k-points): 19 s on 4 vCPUs (AMD EPYC).", "Together these used 24 vCPU-minutes."]}}